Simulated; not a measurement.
{"formula": "AcBiPa2O8", "space_group": "Pmmm", "property": "refractive index and optical absorption", "method": {"name": "r²SCAN by independent particles, moved to HSE06's gap, without excitons, local fields, phonons or spin–orbit coupling", "program": "dft", "known_error": "In our tests on 54 crystals with direct gaps over 1.2 eV, it missed the refractive index measured below the gap by 3% on average, while Abbe numbers were about a quarter too high, and absorption near the edge was often only half the measured."}, "notes": ["If p, d or f levels of Bi and Pa form a band edge, spin–orbit coupling mixes them, which can brighten a weak or forbidden transition, though not one that parity forbids, and can shrink the spread between polarisations. r²SCAN misplaces the f levels of Pa, so the transitions from or to them are unreliable.", "The onsets share the error of HSE06's gap. In our three tests on gaps that end in an empty f level, HSE06 without spin–orbit coupling lay 0 to 1.1 eV above the measured optical gap.", "Coordinates of k are in the reciprocal axes of the conventional cell.", "The remaining notes are on the crystal's structure and ground state.", "Few compounds of Pa have been made, so a missing competing phase is likelier than usual.", "Where empty 5f levels set the gap, that in r²SCAN can be far narrower than a hybrid functional's, and we haven't tested it against measurement."], "caution": "Some of these results are doubtful; see the notes after them.", "structure": {"cell": {"a": 3.882, "b": 5.687, "c": 7.724}, "sites": [["Bi", "1a", 0, 0, 0], ["Ac", "1c", 0, 0, 0.5], ["Pa", "2t", 0.5, 0.5, 0.2468], ["O", "2o", 0.5, 0.2696, 0], ["O", "2p", 0.5, 0.2805, 0.5], ["O", "4u", 0, 0.2759, 0.2431]], "relaxed_in": "r²SCAN", "starting_structure": "a calculated one from the Alexandria database"}, "values": {"refractive_index_at_long_wavelengths": 2.3, "electronic_permittivity": 5.31, "refractive_index_at_589_nm": 2.39, "refractive_index_at_589_nm_by_polarisation": {"along a": 2.38, "along b": 2.41, "along c": 2.37}, "birefringence_at_long_wavelengths": 0.027, "birefringence_at_589_nm": 0.032, "abbe_number": 21, "onset_of_direct_absorption_at_1_per_μm_eV": 3.73, "onset_above_band_gap_eV": 0.53, "onset_of_direct_absorption_at_10_per_μm_eV": 4.24, "direct_absorption_at_589_nm_per_μm": 0, "efficiency_of_an_ideal_solar_cell_0.5_μm_thick_by_direct_absorption_percent": 0.9}, "ground_state": {"method": "r²SCAN", "program": "dft", "energy_above_hull_meV_per_atom": 47, "magnetic_order": "none"}, "notes_on_the_results": {"notes": ["Every transition is moved up by 1.00 eV, which makes the least direct gap 3.38 eV, as in HSE06. The band gap in HSE06 is 3.20 eV, and without phonons nothing is absorbed between the two.", "The transition across r²SCAN's least direct gap, at a point near k = (0.5, 0.5, 0.25), is weak: its Kane energy 2|p|²/m is 0.07 eV, as a mean over polarisations (0.20 along a, 0.00 along b and 0.00 along c). The first transition at that point whose mean Kane energy is 1 eV or more lies 2.98 eV higher.", "Direct absorption that is under 1 per μm, but can still matter in a thick piece, begins at the least direct gap of 3.38 eV.", "Some polarisation reaches 1 per μm at 3.43 eV, and at 4.07 eV all of them do, a spread of 0.64 eV. By axis, it is first reached at 3.43 eV along a, 4.07 eV along b and 3.65 eV along c. In between, the strongest absorption falls back to 1.2 per μm, at 3.68 eV.", "Up to 10 eV, the mean ε₂, smoothed by 0.1 eV, has peaks of 6.3 at 5.3 eV and 6.6 at 7.4 eV.", "Spin–orbit coupling, which is left out, narrows the least direct gap by 0.07 eV, and may move the onsets by as much."]}, "run_times": {"this_property": ["HSE06 single point with band energies (12 atoms, 72 k-points, bands at 6 k-points): 5.5 min on 16 vCPUs (Intel Xeon).", "r²SCAN single point with independent-particle optics, 2 runs (12 atoms, 96 k-points): 31 s (1 k-point for the optics, 54 empty bands) and 4.4 min (73 empty bands, k·p interpolation between the k-points) on 4 vCPUs (Intel Xeon).", "Together these used 1.8 vCPU-hours."]}}